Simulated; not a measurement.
{"formula": "LaPdPt2", "space_group": "P4/mmm", "property": "optical response and colour of a metal", "method": {"name": "r²SCAN", "program": "dft", "known_error": "In our tests on 21 metals, its reflectance near 633 nm missed the measured one by 4 percentage points in the median, but by 19 to 28 in copper, TiN and AuAl₂, and in an earlier test by 38 in VN."}, "notes": ["The spectrum is that of independent particles, without local fields or spin–orbit coupling. The free electrons' damping isn't calculated, but taken as 0.1 eV. The transitions between bands are smeared by 0.1 eV, and their lifetimes, which would smooth peaks and dips, are left out.", "A reflectance is a flat surface's at normal incidence, and the colour is that of its mirror reflection in daylight. They and ε are means over polarisations. The film is free-standing and has that mean ε, and the sunlight is AM1.5G. The sphere is far smaller than the wavelength, and a value for a range is a mean over photon energy.", "r²SCAN misplaces the f levels of La, so the transitions from or to them are unreliable.", "The lowest plasmon is taken as the first energy at which ε₁ rises through zero with an ε₂ under 2, or under 5 if that zero is sharp. The strongest peak of energy loss can lie far higher."], "caution": "The crystal's structure or ground state is in some doubt; see the notes after the results.", "values": {"unscreened_plasma_energy_of_free_electrons_eV": 5.03, "least_unscreened_plasma_energy_over_polarisations_eV": 4.43, "polarisation_of_plasmon_and_onset": "across c", "lowest_plasmon_eV": 1.13, "interband_onset_eV": null, "width_of_clear_window_above_plasmon_eV": 0.0, "reflectance_percent": {"450 nm": 51, "550 nm": 54, "633 nm": 51, "650 nm": 51}, "permittivity_at_633_nm": {"ε1": 15, "ε2": 22}, "interband_ε2": {"0.5 eV": 3.7, "0.75 eV": 3.9, "1 eV": 2.5, "1.25 eV": 2.6, "1.5 eV": 8.0, "2 eV": 22, "3 eV": 17, "5 eV": 13}, "colour_CIELAB": {"L*": 78, "a*": -2, "b*": 2, "C*": 3}, "sunlight_absorbed_by_an_opaque_piece_percent": 50, "daylight_through_a_10_nm_film_percent": 17, "width_of_hyperbolic_range_eV": 0.03, "absorption_of_a_small_sphere_in_water_um2_per_um3": {"400 to 700 nm": 10, "700 to 1350 nm": 5.6}, "mean_interband_ε2_from_800_to_2500_nm": 3.8}, "structure": {"cell": {"a": 4.163, "c": 4.305}, "sites": [["La", "1a", 0, 0, 0], ["Pd", "1c", 0.5, 0.5, 0], ["Pt", "2e", 0, 0.5, 0.5]], "relaxed_in": "r²SCAN", "starting_structure": "a calculated one from the Alexandria database"}, "ground_state": {"method": "r²SCAN", "program": "dft", "energy_above_hull_meV_per_atom": 85, "magnetic_order": "none"}, "notes_on_the_results": {"notes": ["The free electrons' plasma energy is 5.03 eV (5.3 across c and 4.4 along c). The plasmon is given for light polarised across c, where the crystal conducts best. With the transitions between bands, the lowest plasmon lies at 1.13 eV, where that polarisation's ε₁ rises through zero and ε₂, with the free electrons' part, is 4.1. With such a loss a zero counts only if its width is under a fifth of its energy, and this one's width is 0.14 eV, which depends on the assumed damping. By axis, the lowest plasmons are: 1.13 eV across c and 0.94 eV along c.", "Up to 8 eV, the mean ε₂ of the transitions between bands has a local peak of 27 at 2.2 eV. For light polarised across c, the ε₂ of the transitions between bands is already over 1 at 0.3 eV, the lowest energy that is looked at, so no onset is given. It is over 1 at the plasmon, so no clear window, in which it would stay under 1, opens there.", "At 633 nm, depending on the polarisation, it reflects 50% across c and 54% along c, a contrast of 4 points.", "Between 0.5 and 5 eV, a small sphere of it in water absorbs with its most prominent peak at 1.08 eV, where its cross-section for each volume is 17 μm² per μm³ and ε is −3.0 + 4.7i for the polarisation that absorbs most. By 5 eV that cross-section has risen further, to 39. The sphere's plasmon needs ε₁ near −3.5 and a small ε₂.", "From 3.05 eV to 3.28 eV, ε₁ is negative for one polarisation and positive for another, and that is the widest of several such stretches. But to count as hyperbolic it has to be larger in size than ε₂ in both, and no such range is 0.05 eV wide. Within that stretch it comes nearest at 3.16 eV, where ε is −0.90 + 16i across c and 8.2 + 18i along c.", "The remaining notes are on the crystal's structure and ground state.", "Another structure of this formula, one from Alexandria in space group R-3m, lies 82 meV per atom below the crystal."]}, "run_times": {"this_property": ["r²SCAN single point with independent-particle optics (4 atoms, 768 k-points, 384-point k-mesh for the optics, 83 bands, k·p interpolation between the k-points): 53 s on 4 vCPUs (Intel Xeon)."]}}